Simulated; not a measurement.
{"formula": "LaYO2(CN2)", "space_group": "P3m1", "property": "phonon spectrum", "method": {"name": "harmonic phonons by finite displacements in r²SCAN", "program": "The DFT code for the forces and phonopy 4.13 for the interpolation, with our own scripts for the force constants and sums", "known_error": "In our tests of r²SCAN on insulators without moments, the highest optical frequency at Γ, without any longitudinal shift, was typically 1.3% from the measured one (91 crystals) and the entropy at 298 K 1.2% (62), with nine in ten within about 6 and 4%, but one soft polar mode was 30% too low."}, "notes": ["The force constants are from frozen waves at 8 distinct wavevectors, on a superlattice that is at least 13 Å across.", "The LO–TO splitting is from Born charges and ε∞ found by perturbation theory with r²SCAN.", "The optical frequencies at Γ are without the shift of the longitudinal modes.", "The sums over the modes are given whether or not the crystal survives to each temperature, and leave out anharmonicity and thermal expansion.", "An instability between the calculated wavevectors could be missed, as could a weak one to a uniform strain.", "The Debye temperature is that of a Debye spectrum with the same mean frequency, and can lie far from the usual one, which rests on the sound waves.", "The dispersion's lines are in the reciprocal axes of the conventional cell, and run from Γ up to the wave that doubles the primitive cell. A point with * is interpolated, which is least sure for the lowest branches, and can make a real mode imaginary. At ζ = 0 the longitudinal modes have their shift for that direction.", "The remaining notes are on the crystal's structure and ground state.", "The gap in r²SCAN is typically 20 to 30% too narrow, by our tests."], "structure": {"cell": {"a": 3.858, "c": 8.302}, "sites": [["La", "1a", 0, 0, 0], ["Y", "1b", "1/3", "2/3", 0.3595], ["C", "1c", "2/3", "1/3", 0.6724], ["O", "1a", 0, 0, 0.2935], ["O", "1b", "1/3", "2/3", 0.0881], ["N", "1c", "2/3", "1/3", 0.5246], ["N", "1c", "2/3", "1/3", 0.8205]], "relaxed_in": "r²SCAN", "starting_structure": "a calculated one from the Open Quantum Materials Database"}, "values": {"has_imaginary_modes": false, "highest_frequency_cm-1": 2206, "optical_frequencies_at_gamma_cm-1": [104, 104, 182, 182, 211, 211, 217, 249, 360, 360, 420, 420, 426, 451, 651, 651, 1316, 2110], "highest_longitudinal_frequency_at_gamma_cm-1": 2206, "frequencies_at_zone_boundary_cm-1": {"A": [17, 17, 102, 102, 110, 165, 182, 182, 212, 212, 321, 361, 361, 419, 419, 438, 558, 651, 651, 1316, 2206], "M": [97, 112, 146, 157, 172, 188, 210, 218, 221, 239, 244, 318, 353, 365, 425, 494, 540, 653, 664, 1314, 2037], "L": [97, 103, 146, 154, 176, 186, 207, 220, 228, 232, 257, 318, 347, 373, 425, 499, 533, 653, 664, 1314, 2038]}, "dispersion_cm-1": {"(ζ, 0, 0)": {"ζ = 0": [0, 0, 0, 104, 104, 183, 203, 211, 217, 237, 249, 360, 418, 420, 426, 451, 526, 651, 660, 1316, 2110], "ζ = 1/8*": [23, 36, 73, 111, 128, 183, 199, 212, 219, 235, 244, 357, 388, 420, 424, 470, 529, 651, 660, 1316, 2097], "ζ = 1/4*": [65, 68, 126, 135, 166, 185, 192, 215, 223, 226, 236, 345, 361, 402, 422, 490, 533, 652, 662, 1315, 2069], "ζ = 3/8*": [89, 99, 140, 160, 173, 187, 206, 216, 217, 232, 239, 327, 350, 379, 424, 495, 538, 653, 663, 1314, 2046], "ζ = 1/2": [97, 112, 146, 157, 172, 188, 210, 218, 221, 239, 244, 318, 353, 365, 425, 494, 540, 653, 664, 1314, 2037]}, "(ζ, ζ, 0)": {"ζ = 0": [0, 0, 0, 104, 104, 183, 203, 211, 217, 237, 249, 360, 418, 420, 426, 451, 526, 651, 660, 1316, 2110], "ζ = 1/6": [74, 86, 134, 148, 171, 186, 193, 218, 222, 223, 234, 334, 355, 393, 425, 504, 527, 653, 662, 1315, 2061], "ζ = 1/4*": [102, 126, 147, 170, 180, 187, 208, 214, 220, 229, 240, 316, 338, 366, 436, 511, 525, 655, 662, 1314, 2037], "ζ = 1/3": [107, 148, 149, 169, 179, 194, 215, 216, 219, 234, 238, 313, 336, 350, 447, 508, 522, 659, 659, 1314, 2030], "ζ = 1/2": [97, 112, 146, 157, 172, 188, 210, 218, 221, 239, 244, 318, 353, 365, 425, 494, 540, 653, 664, 1314, 2037]}, "(0, 0, ζ)": {"ζ = 0": [0, 0, 0, 104, 104, 183, 183, 211, 211, 225, 302, 360, 360, 420, 420, 438, 558, 651, 651, 1316, 2206], "ζ = 1/8*": [6, 6, 33, 104, 104, 182, 182, 211, 211, 218, 306, 360, 360, 419, 419, 438, 558, 651, 651, 1316, 2206], "ζ = 1/4*": [12, 12, 66, 103, 103, 182, 182, 200, 211, 211, 313, 360, 360, 419, 419, 438, 558, 651, 651, 1316, 2206], "ζ = 3/8*": [16, 16, 95, 102, 102, 178, 182, 182, 212, 212, 319, 360, 360, 419, 419, 438, 558, 651, 651, 1316, 2206], "ζ = 1/2": [17, 17, 102, 102, 110, 165, 182, 182, 212, 212, 321, 361, 361, 419, 419, 438, 558, 651, 651, 1316, 2206]}}, "density_of_states": {"bin_width_cm-1": 200, "percent_of_modes": [31, 35, 15, 10, 0, 0, 5, 0, 0, 0, 5, 0]}, "mean_frequency_cm-1": 435, "mean_frequency_by_element_cm-1": {"La": 151, "Y": 179, "C": 845, "O": 397, "N": 539}, "debye_temperature_of_the_mean_frequency_K": 835, "widest_gap_cm-1": 714, "branch_groups": [{"branches": 17, "range_cm-1": [0, 558], "kinetic_energy_percent": {"O": 35, "N": 24, "La": 18, "Y": 18}}, {"branches": 2, "range_cm-1": [651, 664], "kinetic_energy_percent": {"C": 66, "N": 34}}, {"branches": 1, "range_cm-1": [1314, 1316], "kinetic_energy_percent": {"N": 100}}, {"branches": 1, "range_cm-1": [2030, 2206], "kinetic_energy_percent": {"C": 71, "N": 29}}], "zero_point_energy_meV_per_atom": 80.9, "vibrational_free_energy_meV_per_atom": {"50 K": 81, "100 K": 79, "200 K": 69, "298 K": 52, "600 K": -36, "1000 K": -206}, "vibrational_entropy_J_per_K_mol_atoms": {"50 K": 1.3, "100 K": 5.2, "200 K": 13.5, "298 K": 20.3, "600 K": 34.7, "1000 K": 46.4}, "isochoric_heat_capacity_J_per_K_mol_atoms": {"50 K": 3.0, "100 K": 8.7, "200 K": 15.4, "298 K": 18.5, "600 K": 22.1, "1000 K": 23.6}, "isochoric_specific_heat_at_298_K_J_per_g_K": 0.433, "mean_on_site_force_constant_N_per_m": {"La": 234, "Y": 199, "C": 856, "O": 159, "N": 476}, "rms_displacement_along_one_axis_at_298_K_Å": {"La": 0.075, "Y": 0.076, "C": 0.091, "O": 0.087, "N": 0.109}, "rms_displacement_along_one_axis_at_0_K_Å": {"La": 0.032, "Y": 0.036, "C": 0.059, "O": 0.056, "N": 0.067}, "rms_displacement_by_axis_at_298_K_Å": {"La": {"c": 0.079, "perpendicular to c": 0.073}, "Y": {"c": 0.073, "perpendicular to c": 0.078}, "C": {"c": 0.082, "perpendicular to c": 0.096}, "O": {"c": 0.089, "perpendicular to c": 0.087}, "N": {"c": 0.083, "perpendicular to c": 0.12}}}, "ground_state": {"method": "r²SCAN", "program": "dft", "energy_above_hull_meV_per_atom": 31, "magnetic_order": "none"}, "notes_on_the_results": {"notes": ["The zone's boundary is listed only where a wave doubles the cell. The softest mode there has 48% of its kinetic energy on La, 30% on Y, 11% on O and 11% on N, and moves the atoms mostly perpendicular to c."]}, "run_times": {"this_property": ["r²SCAN single point, 50 runs: from 15 s (7 atoms, 144 k-points) to 56 s (14 atoms, 72 k-points) on 4 vCPUs (Intel Xeon), summing to 30 min.", "r²SCAN single point, 34 runs: from 11 s (21 atoms, 48 k-points) to 47 s (42 atoms, 24 k-points) on 16 vCPUs (Intel Xeon), summing to 16 min.", "r²SCAN DFPT permittivity and Born charges with their ground state (7 atoms, 108 k-points, further k-points of its own for the field's response): 28 s on 4 vCPUs (Intel Xeon).", "phonopy, phonon spectrum and thermal properties from given force constants (7 atoms): 2 s on 4 vCPUs (AMD EPYC).", "phonopy, phonon density of states from given force constants (7 atoms): 2 s on 4 vCPUs (AMD EPYC).", "phonopy, phonon dispersion from given force constants (7 atoms): 2 s on 4 vCPUs (AMD EPYC).", "Together these used 6.4 vCPU-hours."]}}